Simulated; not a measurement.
{"formula": "Mg3Co2Si", "space_group": "Fd-3m", "property": "band gap", "method": {"name": "HSE06, without phonons or spin–orbit coupling", "program": "dft", "known_error": "In our tests HSE06 closed several narrow gaps, of up to 0.3 eV, and an optical one of 0.75 eV. A zero can also be false where the real crystal has a lower symmetry."}, "notes": ["The remaining notes are on the crystal's structure and ground state.", "r²SCAN puts the magnetic metals Cr, Fe and Co too low in energy beside many of their compounds, so one that has been made can seem unstable, most of all where that element is among its competing phases.", "r²SCAN can give a metal moments that are too large, or that the real one lacks, and can choose the wrong order."], "structure": {"origin_choice": 2, "cell": {"a": 11.257}, "sites": [["Mg", "48f", 0.4277, 0.125, 0.125], ["Co", "32e", 0.2034, 0.2034, 0.2034], ["Si", "16c", 0, 0, 0]], "relaxed_in": "r²SCAN", "starting_structure": "a guess, made by putting other elements into another crystal's structure, and relaxing or resizing it with learned potentials"}, "values": {"band_gap_eV": 0.0}, "ground_state": {"method": "r²SCAN", "program": "dft", "energy_above_hull_meV_per_atom": 11, "band_gap_eV": 0.0, "magnetic_order": "antiferromagnetic"}, "run_times": {"this_property": ["HSE06 single point with band energies (24 atoms, 4×4×4 k-mesh, bands at 3 k-points, spin-polarised): 3.6 min on 32 vCPUs (Intel Xeon).", "HSE06 single point (24 atoms, 4×4×4 k-mesh, spin-polarised): 70 s on 16 vCPUs (AMD EPYC).", "Together these used 2.2 vCPU-hours."]}}